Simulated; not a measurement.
{"formula": "NaScP2O7", "space_group": "P2_1/c", "property": "infrared spectrum", "method": {"name": "r²SCAN, from the harmonic vibrations at Γ and the Born charges", "program": "dft", "known_error": "In our tests of r²SCAN on 200 measured infrared and Raman lines of 41 crystals, half of the frequencies were within 1.6% and nine in ten within 7%, soft ones worst, but no intensity was compared with a measurement."}, "notes": ["By symmetry, the optical modes are 33Ag + 33Bg, seen in Raman spectra alone; and 32Au + 31Bu, seen in infrared spectra alone.", "Only a few kinds of bond are examined in naming a mode's motion, so it may also stretch others.", "The lines are at their harmonic, transverse frequencies. Stability away from Γ wasn't calculated. Intensities are areas, averaged over directions and for a mole of the formula as it's written. A relative one has the largest as 100, and is null where symmetry forbids the line. Brackets give the direction of the field that is absorbed. Only the main shares of the kinetic energy are given.", "The remaining notes are on the crystal's structure and ground state.", "The gap in r²SCAN is typically 20 to 30% too narrow, by our tests."], "values": {"infrared_active_lines": 63, "strongest_line_cm-1": 921, "its_intensity_km_per_mol": 1460, "total_intensity_km_per_mol": 9482, "highest_polar_longitudinal_frequency_cm-1": 1281, "lines": [{"frequency_cm-1": 51, "symmetry": "Au (∥ b)", "relative_intensity": 0, "raman_active": false, "kinetic_energy": "O 60%, P 20%, Sc 15%", "motion": "turns P₂O₇ groups"}, {"frequency_cm-1": 65, "symmetry": "Bu (⊥ b)", "relative_intensity": 0, "raman_active": false, "kinetic_energy": "O 57%, P 21%, Sc 17%", "motion": "turns P₂O₇ groups"}, {"frequency_cm-1": 78, "symmetry": "Ag", "relative_intensity": null, "raman_active": true, "kinetic_energy": "O 58%, P 20%"}, {"frequency_cm-1": 83, "symmetry": "Bg", "relative_intensity": null, "raman_active": true, "kinetic_energy": "O 53%, P 20%, Sc 17%"}, {"frequency_cm-1": 93, "symmetry": "Ag", "relative_intensity": null, "raman_active": true, "kinetic_energy": "O 72%", "motion": "turns P₂O₇ groups"}, {"frequency_cm-1": 94, "symmetry": "Bg", "relative_intensity": null, "raman_active": true, "kinetic_energy": "O 88%", "motion": "turns P₂O₇ groups"}, {"frequency_cm-1": 104, "symmetry": "Ag", "relative_intensity": null, "raman_active": true, "kinetic_energy": "O 44%, Na 26%, Sc 16%"}, {"frequency_cm-1": 118, "symmetry": "Au (∥ b)", "relative_intensity": 0, "raman_active": false, "kinetic_energy": "Na 93%"}, {"frequency_cm-1": 122, "symmetry": "Bu (⊥ b)", "relative_intensity": 6, "raman_active": false, "kinetic_energy": "Na 57%, O 37%"}, {"frequency_cm-1": 123, "symmetry": "Bg", "relative_intensity": null, "raman_active": true, "kinetic_energy": "Na 43%, O 39%"}, {"frequency_cm-1": 125, "symmetry": "Ag", "relative_intensity": null, "raman_active": true, "kinetic_energy": "Na 75%, O 17%"}, {"frequency_cm-1": 125, "symmetry": "Au (∥ b)", "relative_intensity": 0, "raman_active": false, "kinetic_energy": "O 69%, P 21%"}, {"frequency_cm-1": 128, "symmetry": "Ag", "relative_intensity": null, "raman_active": true, "kinetic_energy": "Na 48%, O 40%"}, {"frequency_cm-1": 131, "symmetry": "Bg", "relative_intensity": null, "raman_active": true, "kinetic_energy": "Na 72%, O 20%"}, {"frequency_cm-1": 132, "symmetry": "Bu (⊥ b)", "relative_intensity": 1, "raman_active": false, "kinetic_energy": "O 65%, Na 29%"}, {"frequency_cm-1": 144, "symmetry": "Bg", "relative_intensity": null, "raman_active": true, "kinetic_energy": "O 42%, Na 40%"}, {"frequency_cm-1": 145, "symmetry": "Au (∥ b)", "relative_intensity": 0, "raman_active": false, "kinetic_energy": "Na 66%, O 25%"}, {"frequency_cm-1": 146, "symmetry": "Ag", "relative_intensity": null, "raman_active": true, "kinetic_energy": "O 53%, Na 42%"}, {"frequency_cm-1": 147, "symmetry": "Bg", "relative_intensity": null, "raman_active": true, "kinetic_energy": "O 77%, P 18%", "motion": "turns P₂O₇ groups"}, {"frequency_cm-1": 148, "symmetry": "Au (∥ b)", "relative_intensity": 5, "raman_active": false, "kinetic_energy": "Na 77%, O 17%"}, {"frequency_cm-1": 148, "symmetry": "Bu (⊥ b)", "relative_intensity": 2, "raman_active": false, "kinetic_energy": "Na 48%, O 36%"}, {"frequency_cm-1": 153, "symmetry": "Ag", "relative_intensity": null, "raman_active": true, "kinetic_energy": "O 52%, Na 33%"}, {"frequency_cm-1": 157, "symmetry": "Au (∥ b)", "relative_intensity": 0, "raman_active": false, "kinetic_energy": "O 78%"}, {"frequency_cm-1": 163, "symmetry": "Bu (⊥ b)", "relative_intensity": 2, "raman_active": false, "kinetic_energy": "Na 77%, O 19%"}, {"frequency_cm-1": 166, "symmetry": "Ag", "relative_intensity": null, "raman_active": true, "kinetic_energy": "O 61%"}, {"frequency_cm-1": 168, "symmetry": "Ag", "relative_intensity": null, "raman_active": true, "kinetic_energy": "O 58%, Na 24%"}, {"frequency_cm-1": 171, "symmetry": "Bg", "relative_intensity": null, "raman_active": true, "kinetic_energy": "Na 75%"}, {"frequency_cm-1": 175, "symmetry": "Bg", "relative_intensity": null, "raman_active": true, "kinetic_energy": "O 63%, Na 18%, P 16%"}, {"frequency_cm-1": 176, "symmetry": "Au (∥ b)", "relative_intensity": 0, "raman_active": false, "kinetic_energy": "O 66%, Na 20%"}, {"frequency_cm-1": 179, "symmetry": "Au (∥ b)", "relative_intensity": 0, "raman_active": false, "kinetic_energy": "O 71%, Sc 17%", "motion": "bends P₂O₇ groups"}, {"frequency_cm-1": 184, "symmetry": "Ag", "relative_intensity": null, "raman_active": true, "kinetic_energy": "O 64%, P 19%"}, {"frequency_cm-1": 185, "symmetry": "Bu (⊥ b)", "relative_intensity": 0, "raman_active": false, "kinetic_energy": "O 57%, Na 33%"}, {"frequency_cm-1": 190, "symmetry": "Bg", "relative_intensity": null, "raman_active": true, "kinetic_energy": "O 88%", "motion": "bends P₂O₇ groups"}, {"frequency_cm-1": 199, "symmetry": "Bu (⊥ b)", "relative_intensity": 0, "raman_active": false, "kinetic_energy": "O 73%, Na 16%"}, {"frequency_cm-1": 199, "symmetry": "Bg", "relative_intensity": null, "raman_active": true, "kinetic_energy": "O 44%, Sc 32%"}, {"frequency_cm-1": 204, "symmetry": "Au (∥ b)", "relative_intensity": 0, "raman_active": false, "kinetic_energy": "O 83%", "motion": "turns P₂O₇ groups"}, {"frequency_cm-1": 204, "symmetry": "Bu (⊥ b)", "relative_intensity": 0, "raman_active": false, "kinetic_energy": "O 82%", "motion": "turns P₂O₇ groups"}, {"frequency_cm-1": 205, "symmetry": "Au (∥ b)", "relative_intensity": 0, "raman_active": false, "kinetic_energy": "O 76%", "motion": "bends P₂O₇ groups"}, {"frequency_cm-1": 205, "symmetry": "Ag", "relative_intensity": null, "raman_active": true, "kinetic_energy": "O 76%, P 16%"}, {"frequency_cm-1": 210, "symmetry": "Bg", "relative_intensity": null, "raman_active": true, "kinetic_energy": "O 78%", "motion": "bends P₂O₇ groups"}, {"frequency_cm-1": 215, "symmetry": "Bu (⊥ b)", "relative_intensity": 0, "raman_active": false, "kinetic_energy": "O 85%", "motion": "bends P₂O₇ groups"}, {"frequency_cm-1": 233, "symmetry": "Bg", "relative_intensity": null, "raman_active": true, "kinetic_energy": "O 40%, Sc 37%, P 22%"}, {"frequency_cm-1": 245, "symmetry": "Au (∥ b)", "relative_intensity": 0, "raman_active": false, "kinetic_energy": "O 66%, P 29%", "motion": "shifts P₂O₇ groups"}, {"frequency_cm-1": 251, "symmetry": "Ag", "relative_intensity": null, "raman_active": true, "kinetic_energy": "Sc 60%, O 37%"}, {"frequency_cm-1": 262, "symmetry": "Bu (⊥ b)", "relative_intensity": 0, "raman_active": false, "kinetic_energy": "O 83%", "motion": "bends P₂O₇ groups"}, {"frequency_cm-1": 268, "symmetry": "Bu (⊥ b)", "relative_intensity": 5, "raman_active": false, "kinetic_energy": "O 54%, Sc 44%"}, {"frequency_cm-1": 281, "symmetry": "Ag", "relative_intensity": null, "raman_active": true, "kinetic_energy": "O 56%, Sc 41%"}, {"frequency_cm-1": 284, "symmetry": "Bg", "relative_intensity": null, "raman_active": true, "kinetic_energy": "Sc 46%, O 45%"}, {"frequency_cm-1": 286, "symmetry": "Au (∥ b)", "relative_intensity": 0, "raman_active": false, "kinetic_energy": "O 52%, Sc 45%"}, {"frequency_cm-1": 291, "symmetry": "Bg", "relative_intensity": null, "raman_active": true, "kinetic_energy": "O 50%, Sc 38%"}, {"frequency_cm-1": 293, "symmetry": "Au (∥ b)", "relative_intensity": 46, "raman_active": false, "kinetic_energy": "Sc 69%, O 28%"}, {"frequency_cm-1": 294, "symmetry": "Bu (⊥ b)", "relative_intensity": 33, "raman_active": false, "kinetic_energy": "Sc 54%, O 36%"}, {"frequency_cm-1": 303, "symmetry": "Ag", "relative_intensity": null, "raman_active": true, "kinetic_energy": "O 65%, Sc 29%", "motion": "bends P₂O₇ groups"}, {"frequency_cm-1": 305, "symmetry": "Au (∥ b)", "relative_intensity": 0, "raman_active": false, "kinetic_energy": "O 87%", "motion": "bends P₂O₇ groups"}, {"frequency_cm-1": 325, "symmetry": "Ag", "relative_intensity": null, "raman_active": true, "kinetic_energy": "Sc 52%, O 39%"}, {"frequency_cm-1": 328, "symmetry": "Bg", "relative_intensity": null, "raman_active": true, "kinetic_energy": "O 82%", "motion": "bends P₂O₇ groups"}, {"frequency_cm-1": 331, "symmetry": "Bu (⊥ b)", "relative_intensity": 13, "raman_active": false, "kinetic_energy": "O 68%, Sc 23%", "motion": "bends P₂O₇ groups"}, {"frequency_cm-1": 353, "symmetry": "Bu (⊥ b)", "relative_intensity": 31, "raman_active": false, "kinetic_energy": "Sc 52%, O 39%"}, {"frequency_cm-1": 354, "symmetry": "Au (∥ b)", "relative_intensity": 0, "raman_active": false, "kinetic_energy": "O 91%", "motion": "bends P₂O₇ groups"}, {"frequency_cm-1": 361, "symmetry": "Ag", "relative_intensity": null, "raman_active": true, "kinetic_energy": "O 79%, P 19%", "motion": "bends P₂O₇ groups"}, {"frequency_cm-1": 362, "symmetry": "Bu (⊥ b)", "relative_intensity": 6, "raman_active": false, "kinetic_energy": "O 81%, Sc 17%", "motion": "bends P₂O₇ groups"}, {"frequency_cm-1": 364, "symmetry": "Bg", "relative_intensity": null, "raman_active": true, "kinetic_energy": "O 83%", "motion": "bends P₂O₇ groups"}, {"frequency_cm-1": 375, "symmetry": "Au (∥ b)", "relative_intensity": 0, "raman_active": false, "kinetic_energy": "O 87%", "motion": "bends P₂O₇ groups"}, {"frequency_cm-1": 376, "symmetry": "Ag", "relative_intensity": null, "raman_active": true, "kinetic_energy": "O 85%", "motion": "bends P₂O₇ groups"}, {"frequency_cm-1": 378, "symmetry": "Bg", "relative_intensity": null, "raman_active": true, "kinetic_energy": "O 86%", "motion": "bends P₂O₇ groups"}, {"frequency_cm-1": 383, "symmetry": "Ag", "relative_intensity": null, "raman_active": true, "kinetic_energy": "O 87%", "motion": "bends P₂O₇ groups"}, {"frequency_cm-1": 384, "symmetry": "Bu (⊥ b)", "relative_intensity": 1, "raman_active": false, "kinetic_energy": "O 90%", "motion": "bends P₂O₇ groups"}, {"frequency_cm-1": 401, "symmetry": "Bg", "relative_intensity": null, "raman_active": true, "kinetic_energy": "O 52%, Sc 43%"}, {"frequency_cm-1": 407, "symmetry": "Au (∥ b)", "relative_intensity": 7, "raman_active": false, "kinetic_energy": "O 95%", "motion": "bends P₂O₇ groups"}, {"frequency_cm-1": 417, "symmetry": "Bu (⊥ b)", "relative_intensity": 3, "raman_active": false, "kinetic_energy": "O 87%", "motion": "bends P₂O₇ groups"}, {"frequency_cm-1": 425, "symmetry": "Ag", "relative_intensity": null, "raman_active": true, "kinetic_energy": "O 94%", "motion": "bends P₂O₇ groups"}, {"frequency_cm-1": 429, "symmetry": "Bg", "relative_intensity": null, "raman_active": true, "kinetic_energy": "O 86%", "motion": "bends P₂O₇ groups"}, {"frequency_cm-1": 440, "symmetry": "Au (∥ b)", "relative_intensity": 0, "raman_active": false, "kinetic_energy": "Sc 45%, O 41%"}, {"frequency_cm-1": 468, "symmetry": "Bu (⊥ b)", "relative_intensity": 2, "raman_active": false, "kinetic_energy": "O 84%", "motion": "bends P₂O₇ groups"}, {"frequency_cm-1": 478, "symmetry": "Au (∥ b)", "relative_intensity": 0, "raman_active": false, "kinetic_energy": "O 68%, P 23%", "motion": "bends P₂O₇ groups"}, {"frequency_cm-1": 480, "symmetry": "Ag", "relative_intensity": null, "raman_active": true, "kinetic_energy": "O 84%", "motion": "bends P₂O₇ groups"}, {"frequency_cm-1": 485, "symmetry": "Bg", "relative_intensity": null, "raman_active": true, "kinetic_energy": "O 88%", "motion": "bends P₂O₇ groups"}, {"frequency_cm-1": 506, "symmetry": "Bu (⊥ b)", "relative_intensity": 34, "raman_active": false, "kinetic_energy": "O 54%, P 43%", "motion": "bends P₂O₇ groups"}, {"frequency_cm-1": 508, "symmetry": "Au (∥ b)", "relative_intensity": 0, "raman_active": false, "kinetic_energy": "O 59%, P 40%", "motion": "bends P₂O₇ groups"}, {"frequency_cm-1": 521, "symmetry": "Au (∥ b)", "relative_intensity": 0, "raman_active": false, "kinetic_energy": "O 72%, P 26%", "motion": "bends P₂O₇ groups"}, {"frequency_cm-1": 526, "symmetry": "Bg", "relative_intensity": null, "raman_active": true, "kinetic_energy": "O 70%, P 29%", "motion": "bends P₂O₇ groups"}, {"frequency_cm-1": 529, "symmetry": "Ag", "relative_intensity": null, "raman_active": true, "kinetic_energy": "O 63%, P 34%", "motion": "bends P₂O₇ groups"}, {"frequency_cm-1": 531, "symmetry": "Bu (⊥ b)", "relative_intensity": 2, "raman_active": false, "kinetic_energy": "O 65%, P 30%", "motion": "bends P₂O₇ groups"}, {"frequency_cm-1": 543, "symmetry": "Ag", "relative_intensity": null, "raman_active": true, "kinetic_energy": "O 64%, P 28%", "motion": "bends P₂O₇ groups"}, {"frequency_cm-1": 551, "symmetry": "Bg", "relative_intensity": null, "raman_active": true, "kinetic_energy": "O 62%, P 32%", "motion": "bends P₂O₇ groups"}, {"frequency_cm-1": 553, "symmetry": "Ag", "relative_intensity": null, "raman_active": true, "kinetic_energy": "O 69%, P 26%", "motion": "bends P₂O₇ groups"}, {"frequency_cm-1": 554, "symmetry": "Bu (⊥ b)", "relative_intensity": 8, "raman_active": false, "kinetic_energy": "O 68%, P 30%", "motion": "bends P₂O₇ groups"}, {"frequency_cm-1": 556, "symmetry": "Au (∥ b)", "relative_intensity": 3, "raman_active": false, "kinetic_energy": "O 68%, P 27%", "motion": "bends P₂O₇ groups"}, {"frequency_cm-1": 581, "symmetry": "Bu (⊥ b)", "relative_intensity": 0, "raman_active": false, "kinetic_energy": "O 73%, P 25%", "motion": "bends P₂O₇ groups"}, {"frequency_cm-1": 584, "symmetry": "Ag", "relative_intensity": null, "raman_active": true, "kinetic_energy": "O 72%, P 25%", "motion": "bends P₂O₇ groups"}, {"frequency_cm-1": 585, "symmetry": "Bg", "relative_intensity": null, "raman_active": true, "kinetic_energy": "O 77%, P 19%", "motion": "bends P₂O₇ groups"}, {"frequency_cm-1": 588, "symmetry": "Au (∥ b)", "relative_intensity": 0, "raman_active": false, "kinetic_energy": "O 70%, P 25%", "motion": "bends P₂O₇ groups"}, {"frequency_cm-1": 592, "symmetry": "Bg", "relative_intensity": null, "raman_active": true, "kinetic_energy": "O 70%, P 23%", "motion": "bends P₂O₇ groups"}, {"frequency_cm-1": 651, "symmetry": "Bg", "relative_intensity": null, "raman_active": true, "kinetic_energy": "O 68%, P 29%", "motion": "bends P₂O₇ groups"}, {"frequency_cm-1": 654, "symmetry": "Bu (⊥ b)", "relative_intensity": 1, "raman_active": false, "kinetic_energy": "O 66%, P 30%", "motion": "bends P₂O₇ groups"}, {"frequency_cm-1": 660, "symmetry": "Au (∥ b)", "relative_intensity": 0, "raman_active": false, "kinetic_energy": "O 71%, P 27%", "motion": "bends P₂O₇ groups"}, {"frequency_cm-1": 665, "symmetry": "Ag", "relative_intensity": null, "raman_active": true, "kinetic_energy": "O 67%, P 27%", "motion": "bends P₂O₇ groups"}, {"frequency_cm-1": 757, "symmetry": "Bu (⊥ b)", "relative_intensity": 8, "raman_active": false, "kinetic_energy": "O 55%, P 45%", "motion": "stretches P–O symmetrically"}, {"frequency_cm-1": 765, "symmetry": "Bg", "relative_intensity": null, "raman_active": true, "kinetic_energy": "O 52%, P 46%", "motion": "stretches P–O symmetrically"}, {"frequency_cm-1": 775, "symmetry": "Au (∥ b)", "relative_intensity": 1, "raman_active": false, "kinetic_energy": "O 58%, P 41%", "motion": "stretches P–O symmetrically"}, {"frequency_cm-1": 776, "symmetry": "Ag", "relative_intensity": null, "raman_active": true, "kinetic_energy": "O 57%, P 43%", "motion": "stretches P–O symmetrically"}, {"frequency_cm-1": 916, "symmetry": "Au (∥ b)", "relative_intensity": 0, "raman_active": false, "kinetic_energy": "O 78%, P 22%", "motion": "stretches P–O antisymmetrically"}, {"frequency_cm-1": 918, "symmetry": "Ag", "relative_intensity": null, "raman_active": true, "kinetic_energy": "O 77%, P 23%", "motion": "stretches P–O"}, {"frequency_cm-1": 921, "symmetry": "Bu (⊥ b)", "relative_intensity": 100, "raman_active": false, "kinetic_energy": "O 79%, P 21%", "motion": "stretches P–O antisymmetrically"}, {"frequency_cm-1": 1016, "symmetry": "Bg", "relative_intensity": null, "raman_active": true, "kinetic_energy": "O 84%, P 16%", "motion": "stretches P–O antisymmetrically"}, {"frequency_cm-1": 1017, "symmetry": "Au (∥ b)", "relative_intensity": 2, "raman_active": false, "kinetic_energy": "O 94%", "motion": "stretches P–O"}, {"frequency_cm-1": 1018, "symmetry": "Ag", "relative_intensity": null, "raman_active": true, "kinetic_energy": "O 94%", "motion": "stretches P–O"}, {"frequency_cm-1": 1023, "symmetry": "Bu (⊥ b)", "relative_intensity": 2, "raman_active": false, "kinetic_energy": "O 96%", "motion": "stretches P–O"}, {"frequency_cm-1": 1041, "symmetry": "Bg", "relative_intensity": null, "raman_active": true, "kinetic_energy": "O 81%, P 19%", "motion": "stretches P–O"}, {"frequency_cm-1": 1050, "symmetry": "Bu (⊥ b)", "relative_intensity": 52, "raman_active": false, "kinetic_energy": "O 71%, P 28%", "motion": "stretches P–O"}, {"frequency_cm-1": 1053, "symmetry": "Bg", "relative_intensity": null, "raman_active": true, "kinetic_energy": "O 74%, P 26%", "motion": "stretches P–O"}, {"frequency_cm-1": 1055, "symmetry": "Ag", "relative_intensity": null, "raman_active": true, "kinetic_energy": "O 58%, P 42%", "motion": "stretches P–O antisymmetrically"}, {"frequency_cm-1": 1056, "symmetry": "Au (∥ b)", "relative_intensity": 51, "raman_active": false, "kinetic_energy": "O 59%, P 41%", "motion": "stretches P–O antisymmetrically"}, {"frequency_cm-1": 1060, "symmetry": "Bu (⊥ b)", "relative_intensity": 4, "raman_active": false, "kinetic_energy": "O 60%, P 40%", "motion": "stretches P–O antisymmetrically"}, {"frequency_cm-1": 1060, "symmetry": "Bg", "relative_intensity": null, "raman_active": true, "kinetic_energy": "O 60%, P 39%", "motion": "stretches P–O antisymmetrically"}, {"frequency_cm-1": 1072, "symmetry": "Au (∥ b)", "relative_intensity": 49, "raman_active": false, "kinetic_energy": "O 64%, P 35%", "motion": "stretches P–O"}, {"frequency_cm-1": 1076, "symmetry": "Ag", "relative_intensity": null, "raman_active": true, "kinetic_energy": "O 60%, P 39%", "motion": "stretches P–O antisymmetrically"}, {"frequency_cm-1": 1083, "symmetry": "Bg", "relative_intensity": null, "raman_active": true, "kinetic_energy": "O 59%, P 40%", "motion": "stretches P–O antisymmetrically"}, {"frequency_cm-1": 1090, "symmetry": "Bu (⊥ b)", "relative_intensity": 23, "raman_active": false, "kinetic_energy": "O 62%, P 38%", "motion": "stretches P–O antisymmetrically"}, {"frequency_cm-1": 1090, "symmetry": "Ag", "relative_intensity": null, "raman_active": true, "kinetic_energy": "O 74%, P 26%", "motion": "stretches P–O"}, {"frequency_cm-1": 1098, "symmetry": "Au (∥ b)", "relative_intensity": 11, "raman_active": false, "kinetic_energy": "O 71%, P 28%", "motion": "stretches P–O"}, {"frequency_cm-1": 1131, "symmetry": "Au (∥ b)", "relative_intensity": 36, "raman_active": false, "kinetic_energy": "O 63%, P 37%", "motion": "stretches P–O antisymmetrically"}, {"frequency_cm-1": 1134, "symmetry": "Ag", "relative_intensity": null, "raman_active": true, "kinetic_energy": "O 63%, P 37%", "motion": "stretches P–O antisymmetrically"}, {"frequency_cm-1": 1146, "symmetry": "Bg", "relative_intensity": null, "raman_active": true, "kinetic_energy": "O 63%, P 37%", "motion": "stretches P–O antisymmetrically"}, {"frequency_cm-1": 1146, "symmetry": "Bu (⊥ b)", "relative_intensity": 58, "raman_active": false, "kinetic_energy": "O 63%, P 37%", "motion": "stretches P–O antisymmetrically"}, {"frequency_cm-1": 1163, "symmetry": "Ag", "relative_intensity": null, "raman_active": true, "kinetic_energy": "O 62%, P 38%", "motion": "stretches P–O antisymmetrically"}, {"frequency_cm-1": 1164, "symmetry": "Bg", "relative_intensity": null, "raman_active": true, "kinetic_energy": "O 62%, P 38%", "motion": "stretches P–O antisymmetrically"}, {"frequency_cm-1": 1230, "symmetry": "Bu (⊥ b)", "relative_intensity": 33, "raman_active": false, "kinetic_energy": "O 64%, P 36%", "motion": "stretches P–O antisymmetrically"}, {"frequency_cm-1": 1269, "symmetry": "Au (∥ b)", "relative_intensity": 2, "raman_active": false, "kinetic_energy": "O 61%, P 38%", "motion": "stretches P–O antisymmetrically"}]}, "structure": {"cell": {"a": 8.863, "b": 5.292, "c": 13.38, "beta": 115.68}, "sites": [["Na", "4e", 0.0472, 0.23, 0.1912], ["Sc", "4e", 0.239, 0.2382, 0.9723], ["P", "4e", 0.1804, 0.7225, 0.1166], ["P", "4e", 0.3318, 0.7454, 0.3525], ["O", "4e", 0.0244, 0.7239, 0.6342], ["O", "4e", 0.1879, 0.0546, 0.5885], ["O", "4e", 0.2008, 0.5996, 0.5355], ["O", "4e", 0.2258, 0.5399, 0.865], ["O", "4e", 0.2459, 0.0079, 0.8456], ["O", "4e", 0.3354, 0.7178, 0.7341], ["O", "4e", 0.4885, 0.2448, 0.5633]], "relaxed_in": "r²SCAN", "starting_structure": "a measured one from the Crystallography Open Database"}, "ground_state": {"method": "r²SCAN", "program": "dft", "energy_above_hull_meV_per_atom": 0, "magnetic_order": "none"}, "notes_on_the_results": {"notes": ["The Born charges, as means over directions and each element's atoms, are 1.15 for Na, 4.04 for Sc, 3.80 for P and −1.83 for O. A line's dipole needn't follow from the mean Born charges, since their principal values run from −3.61 to −0.95 for O."]}, "run_times": {"this_property": ["r²SCAN DFPT Γ-point phonons, permittivity and Born charges with their ground state (44 atoms, 18 k-points, further k-points of its own for the field's response): 3.2 min on 16 vCPUs (Intel Xeon)."]}}